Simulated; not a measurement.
{"formula": "Er2MgSe4", "space_group": "Fd-3m", "property": "point defect", "of": {"defect": "Mg on Er's site"}, "method": {"name": "DD-RSH-CAM supercell at one k-point, with the atoms held where r²SCAN+rVV10 left them after a search in PBEsol, and corrected for its size", "program": "VASP 6.6.1, with our DFT code for the band gap and the permittivities, and pydefect 0.10.1 for the correction"}, "notes": ["Charges from +1 to −1 were calculated, in a supercell of 56 atoms whose images lie 11.5 Å apart. There, at one mean-value k-point, away from Γ, VASP relaxed seven defect structures with PBEsol, and then, with r²SCAN+rVV10, the best at each charge that the defect held. A relaxation stops, often at its first step in the second functional, once it is predicted to gain under 4 meV more in the first or 8 meV in the second, and that gain is counted. One that runs out of steps may have up to 50 meV left. The size correction (after Kumagai and Oba) uses a static permittivity of 12.3.", "VASP then ran DD-RSH-CAM on two of the defect's structures and on the perfect cell, with the atoms held. Those are the states that were stable in r²SCAN or might become so, and the hybrid hasn't tested any other charge. The valence-band top is the perfect cell's highest level, moved by r²SCAN's step from its k-point to the true top, and the gap of 2.6 eV is DD-RSH-CAM's by our DFT code. The 4f electrons of Er are held in the core, so any band edge, level or trapping that they would bring is left out. DD-RSH-CAM's share of exact exchange falls from 100% at short range to 18% at long range, which is the inverse of the crystal's electronic permittivity, and is half way between at 0.4 Å.", "Only the nearest neighbours are listed, so longer bonds may be left out.", "The remaining notes are on the crystal's structure and ground state.", "Er is calculated as trivalent, with its 4f electrons held in the core, so their moment and levels are left out. Its PAW file is pslibrary's, regenerated with an added f projector that was set by agreement with VASP.", "The gap in r²SCAN+rVV10 is typically 20 to 30% too narrow, by our tests."], "caution": "The crystal's structure or ground state is in some doubt; see the notes after the results.", "values": {"host_band_gap_eV": 2.63, "stable_charges": [0, -1], "further_charges_may_be_stable": true, "transition_levels": [{"charges": "0/-1", "above_valence_band_eV": 0.4, "below_conduction_band_eV": 2.23}]}, "structure": {"origin_choice": 2, "cell": {"a": 11.488}, "sites": [["Er", "16c", 0, 0, 0], ["Mg", "8b", 0.375, 0.375, 0.375], ["Se", "32e", 0.2452, 0.2452, 0.2452]], "relaxed_in": "r²SCAN+rVV10", "starting_structure": "a calculated one from the Materials Project"}, "ground_state": {"method": "r²SCAN+rVV10", "program": "our DFT code", "energy_above_hull_meV_per_atom": 4, "magnetic_order_without_4f_moments": "none"}, "notes_on_the_results": {"notes": ["As the Fermi level rises through the gap, the defect's charge goes from 0 to −1. (0/−1) lies 0.40 eV above the valence-band top and 2.23 eV below the conduction-band bottom. No positive state was found to be stable in the gap (but no starting structure put a second hole into the first one's distortion).", "Counting from the valence-band top, the study from r²SCAN+rVV10's energies, in HSE06's gap of 2.2 eV, has (0/−1) at 0.37 eV. That puts (0/−1) 1.82 eV below HSE06's conduction-band bottom. That study's energy at a charge of 0 isn't plain r²SCAN's, whose self-interaction tends to spread a carrier. The trapped hole's energy is taken from its orbital, as calculated in the same structure without that carrier.", "At a charge of −1, it has 6 Se at 2.77 Å, where Er had 6 Se at 2.82 Å. At a charge of 0, with one unpaired electron and 57% of the atoms' spin on one Se, it has 5 Se at 2.62 to 2.75 Å, where Er had 6 Se at 2.82 Å (of which 1 Se is now 3.26 Å away), and lies 0.3 Å off the site.", "With self-interaction taken out, the study in r²SCAN traps a hole 0.37 eV from the valence-band top, at a charge of 0. Methods can differ by half an eV or more on such a carrier, even on one structure.", "The remaining notes are on the crystal's structure and ground state.", "Learned potentials relaxed some other structures of this formula and put them higher, and DFT didn't calculate them, so one may still be lower."], "on_the_method": {"known_error": "This sort of defect wasn't checked systematically, but donors' levels deeper than 0.1 eV were 0.4 eV from measured ones on average, and anion vacancies' 0.2 eV."}}, "run_times": {"this_property": ["Our DFT code, r²SCAN DFPT permittivity and Born charges with their ground state (14 atoms, 4×4×4 k-mesh, 6×6×6 k-mesh for the field's response in a reduced basis): 3.5 min on 16 vCPUs (AMD EPYC).", "Our DFT code, RPA@r²SCAN dielectric matrix at one q-point with its ground state (14 atoms, 1 k-point, 1,581 empty bands, 150 eV screening cutoff): 37 s on 16 vCPUs (Intel Xeon).", "Our DFT code, DD-RSH-CAM single point (14 atoms, 3×3×3 k-mesh): 47 s on 16 vCPUs (Intel Xeon).", "Our DFT code, r²SCAN single point, 2 runs (14 atoms): 7 s (3×3×3 k-mesh) and 19 s (5×5×5 k-mesh) on 4 vCPUs.", "Our DFT code, r²SCAN single point with band energies, 3 runs (14 atoms): from 10 s (3×3×3 k-mesh, bands at 2 k-points) to 14 s (3×3×3 k-mesh, bands at 22 k-points) on 4 vCPUs, summing to 36 s.", "Our DFT code, HSE06 single point (14 atoms, 3×3×3 k-mesh): 22 s on 16 vCPUs (AMD EPYC).", "Our DFT code, r²SCAN DFPT Γ-point phonons, permittivity and Born charges with their ground state (14 atoms, 4×4×4 k-mesh, 6×6×6 k-mesh for the field's response in a reduced basis): 4.2 min on 16 vCPUs (AMD EPYC).", "pydefect, finite-size charge corrections, 13 runs: 2 to 3 s each on 4 vCPUs, summing to 27 s.", "Its runs, timed or not, include those on the perfect crystal, and the semilocal search for the defect's structures."]}}